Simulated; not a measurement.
{"formula": "ScV2O6", "space_group": "Cm", "property": "surface energy and band edges", "of": {"face": "(0 0 1)", "terminations": ["O, with V at 0.49 Å, O at 1.07 Å and O at 1.93 Å beneath it as cut", "O, with V at 0.48 Å, O at 1.05 Å and O at 1.81 Å beneath it as cut"]}, "method": {"name": "r²SCAN+U (U = 1 eV on V) on a slab", "program": "dft"}, "notes": ["Those differ slightly, which adds to the error of any difference between the runs, and can by itself fail a check.", "The cut breaks 11.4 V–O (1.99 to 2.00 Å) bonds per nm², for the two new faces together.", "The slab's two sides differ, so its energy and stress are their means, and any pair of numbers is in the order of the terminations.", "In the slab's middle, the orbitals that have a U started from the crystal's own filling. Near its faces they went on from a thinner slab's, which had started from that too. The free atoms were slightly shaken. The outer ions' other fillings weren't searched, and one may lie lower.", "The slab is bare and stoichiometric. A learned potential (PET-OMat) chose its cut and starting positions, from which r²SCAN+U relaxed it, with its middle held.", "The remaining notes are on the crystal's structure and ground state.", "r²SCAN+U can choose the wrong magnetic order, or give one to a crystal that really has none.", "A U can give moments to a compound with one d electron that really has none, as it does the metal SrVO₃, and VO₂, whose ions really pair."], "caution": "Some of these results are doubtful; see the notes after them.", "structure": {"cell": {"a": 10.079, "b": 3.489, "c": 6.944, "beta": 100}, "sites": [["Sc", "2a", 0, 0, 0], ["V", "2a", 0.2389, 0, 0.6654], ["V", "2a", 0.7427, 0, 0.3028], ["O", "2a", 0.0962, 0, 0.7479], ["O", "2a", 0.1959, 0, 0.3747], ["O", "2a", 0.3692, 0, 0.8594], ["O", "2a", 0.6008, 0, 0.0918], ["O", "2a", 0.7718, 0, 0.5945], ["O", "2a", 0.8866, 0, 0.2184]], "relaxed_in": "r²SCAN+U (U = 1 eV on V)", "starting_structure": "a calculated one from the Alexandria database", "slab": {"atoms": 27, "thickness_A": 20.5, "surface_cell": {"a": 3.49, "b": 5.33, "gamma": 109.1}}}, "values": {"mean_surface_energy_J_per_m2": null, "ionisation_energy_eV": null, "electron_affinity_eV": null}, "ground_state": {"method": "r²SCAN+U", "program": "dft", "energy_above_hull_meV_per_atom": 56, "magnetic_order": "ferromagnetic", "kind_of_order_is_decided_in_this_method": false}, "notes_on_the_results": {"notes": ["The slab, or the cell that it's set against, may not have kept the crystal's state of spins and orbitals, since the slab has under a quarter of that cell's gap. So its figures are unreliable, and none is given as a value.", "The remaining notes are on the crystal's structure and ground state.", "The magnetic order is undecided, since the lowest states are too close to rank with confidence."], "on_the_method": {"known_error": "None applies, since it gives no value."}}, "run_times": {"this_property": ["The learned potential PET-OMat, first guess at the structure, which DFT may not use (9 atoms): 9 s on 4 vCPUs (Intel Xeon).", "The learned potential PET-OMat, screening and relaxations of candidate slabs, 3 runs (at most 96 atoms): from 52 s (1 face) to 7.2 min (14 faces) on 16 vCPUs (AMD EPYC), summing to 10 min.", "r²SCAN+U single point, 14 runs (spin-polarised): from 15 s (9 atoms, 405 k-points) to 13 min (72 atoms, 18 k-points, cell with vacuum) on 16 vCPUs (AMD EPYC), summing to 49 min.", "r²SCAN+U single point (9 atoms, 252 k-points, spin-polarised): 43 s on 4 vCPUs (AMD EPYC).", "r²SCAN+U single point, with its SCF unconverged, 2 runs (72 atoms, 66 k-points, spin-polarised, cell with vacuum): 2.0 to 3.8 h each on 32 vCPUs (AMD EPYC).", "r²SCAN+U single point, out of memory (72 atoms, 66 k-points, spin-polarised, cell with vacuum): 11 s on 32 vCPUs (AMD EPYC).", "r²SCAN+U single point (27 atoms, 81 k-points, spin-polarised, cell with vacuum): 6.0 min on 16 vCPUs (AMD EPYC).", "r²SCAN+U relaxation in a fixed cell, 10 runs (spin-polarised): from 38 s (9 atoms, 288 k-points, 8 steps) to 9.7 min (27 atoms, 77 k-points, cell with vacuum, 18 steps) on 16 vCPUs (AMD EPYC), summing to 34 min.", "r²SCAN+U single point with band energies (45 atoms, 112 k-points, bands at 38 k-points, spin-polarised, cell with vacuum): 6.2 min on 16 vCPUs (AMD EPYC).", "r²SCAN+U single point with band energies, 2 runs (9 atoms, bands at 1 k-point, spin-polarised): 12 s (60 k-points) and 22 s (162 k-points) on 4 vCPUs (AMD EPYC).", "HSE06 single point with band energies (9 atoms, 60 k-points, bands at 3 k-points, spin-polarised): 28 s on 16 vCPUs (AMD EPYC).", "HSE06 single point (27 atoms, 18 k-points, spin-polarised, cell with vacuum): 32 min on 16 vCPUs (AMD EPYC).", "Together these used 222 vCPU-hours.", "These runs were for 3 cuts of its faces together."]}}